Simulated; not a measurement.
{"formula": "SrCa7Mn5Ti3O24", "space_group": "Cm", "property": "electric field gradients and quadrupole couplings", "method": {"name": "r²SCAN+U (U = 1.7 eV on Mn and 1.4 eV on Ti)", "program": "dft", "known_error": "In our tests on 74 crystals, none a known magnet or with a U, 83 quadrupole couplings lay typically 10% from the measured ones, but small ones can be far off, and in four salts with nearly degenerate d orbitals Fe's Mössbauer splittings were mostly 1.6 to 3 times too large."}, "notes": ["The gradients are for atoms at rest. Vzz is the tensor's principal value of largest size. A coupling is the size of eQVzz/h, for the isotope's tabulated quadrupole moment Q (Stone, IAEA, INDC(NDS)-0833, 2021). A site's number counts its element's sites in the structure's order.", "The gradients are those of the magnetic state, whose order, uneven filling of the orbitals or slight distortion can give a site a gradient or an asymmetry that the structure's symmetry forbids. Where it makes a site's atoms differ, the largest is given. An NQR line leaves out the hyperfine field of that order, which would split it.", "The remaining notes are on the crystal's structure and ground state.", "In our tests on oxides, the gap in r²SCAN with a U missed measured ones by 0.5 eV on average, and was about as often too wide as too narrow.", "r²SCAN+U can choose the wrong magnetic order, or give one to a crystal that really has none."], "caution": "Some of these results are doubtful; see the notes after them.", "structure": {"cell": {"a": 10.748, "b": 10.671, "c": 7.506, "beta": 90.05}, "sites": [["Sr", "2a", 0.0015, 0, 0.0005], ["Ca", "2a", -0.0056, 0, 0.5084], ["Ca", "2a", 0.4926, 0, 0.5091], ["Ca", "2a", 0.5024, 0, 1.0011], ["Ca", "4b", 0.2513, 0.2457, 0.5091], ["Ca", "4b", 0.2444, 0.2485, 1.0011], ["Mn", "2a", 0.2493, 0, 0.2564], ["Mn", "2a", 0.2495, 0, 0.7539], ["Mn", "2a", 0.7465, 0, 0.7537], ["Mn", "4b", 0.4984, 0.2486, 0.7538], ["Ti", "2a", 0.7467, 0, 0.256], ["Ti", "4b", 0.4983, 0.2488, 0.2563], ["O", "2a", 0.2106, 0, 0.506], ["O", "2a", 0.2859, 0, 0.0035], ["O", "2a", 0.7783, 0, -0.0012], ["O", "2a", 0.7085, 0, 0.5099], ["O", "4b", 0.1227, 0.3749, 0.2139], ["O", "4b", 0.1224, 0.3752, 0.7994], ["O", "4b", 0.1279, 0.1283, 0.7882], ["O", "4b", 0.129, 0.1259, 0.2232], ["O", "4b", 0.3723, 0.1223, 0.294], ["O", "4b", 0.3732, 0.3748, 0.71], ["O", "4b", 0.3737, 0.3749, 0.2948], ["O", "4b", 0.3745, 0.124, 0.7131], ["O", "4b", 0.4619, 0.251, -0.0008], ["O", "4b", 0.5345, 0.2456, 0.5101]], "relaxed_in": "r²SCAN+U (U = 1.7 eV on Mn and 1.4 eV on Ti)", "starting_structure": "a calculated one from the Materials Project"}, "values": {"sites": {"Sr": {"Vzz_1e21_V_per_m2": -4.2, "asymmetry": 0.92, "isotope": "87Sr", "quadrupole_coupling_size_MHz": 31.0, "highest_NQR_line_MHz": 4.8}, "Ca1": {"Vzz_1e21_V_per_m2": -2.41, "asymmetry": 0.27, "isotope": "43Ca", "quadrupole_coupling_size_MHz": 2.38, "highest_NQR_line_MHz": 0.505}, "Ca2": {"Vzz_1e21_V_per_m2": -1.94, "asymmetry": 0.59, "isotope": "43Ca", "quadrupole_coupling_size_MHz": 1.91, "highest_NQR_line_MHz": 0.394}, "Ca3": {"Vzz_1e21_V_per_m2": -2.29, "asymmetry": 0.4, "isotope": "43Ca", "quadrupole_coupling_size_MHz": 2.26, "highest_NQR_line_MHz": 0.477}, "Ca4": {"Vzz_1e21_V_per_m2": -1.99, "asymmetry": 0.43, "isotope": "43Ca", "quadrupole_coupling_size_MHz": 1.97, "highest_NQR_line_MHz": 0.414}, "Ca5": {"Vzz_1e21_V_per_m2": -1.81, "asymmetry": 0.45, "isotope": "43Ca", "quadrupole_coupling_size_MHz": 1.79, "highest_NQR_line_MHz": 0.375}, "Mn1": {"Vzz_1e21_V_per_m2": 3.39, "asymmetry": 0.08, "Vzz_axis": "towards a neighbouring O", "isotope": "55Mn", "quadrupole_coupling_size_MHz": 27.1, "highest_NQR_line_MHz": 8.11}, "Mn2": {"Vzz_1e21_V_per_m2": -0.95, "asymmetry": 0.48, "Vzz_axis": "towards a neighbouring O", "isotope": "55Mn", "quadrupole_coupling_size_MHz": 7.57, "highest_NQR_line_MHz": 2.18}, "Mn3": {"Vzz_1e21_V_per_m2": -4.37, "asymmetry": 0.1, "Vzz_axis": "towards a neighbouring O", "isotope": "55Mn", "quadrupole_coupling_size_MHz": 34.9, "highest_NQR_line_MHz": 10.4}, "Mn4": {"Vzz_1e21_V_per_m2": -3.83, "asymmetry": 0.24, "Vzz_axis": "towards a neighbouring O", "isotope": "55Mn", "quadrupole_coupling_size_MHz": 30.5, "highest_NQR_line_MHz": 9.05}, "Ti1": {"Vzz_1e21_V_per_m2": 2.99, "asymmetry": 0.49, "isotope": "49Ti", "quadrupole_coupling_size_MHz": 17.9, "highest_NQR_line_MHz": 3.73}, "Ti2": {"Vzz_1e21_V_per_m2": -3.42, "asymmetry": 0.15, "isotope": "49Ti", "quadrupole_coupling_size_MHz": 20.5, "highest_NQR_line_MHz": 4.37}, "O1": {"Vzz_1e21_V_per_m2": 11.0, "asymmetry": 0.17, "isotope": "17O", "quadrupole_coupling_size_MHz": 6.8, "highest_NQR_line_MHz": 2.03}, "O2": {"Vzz_1e21_V_per_m2": 10.9, "asymmetry": 0.11, "isotope": "17O", "quadrupole_coupling_size_MHz": 6.76, "highest_NQR_line_MHz": 2.02}, "O3": {"Vzz_1e21_V_per_m2": 7.27, "asymmetry": 0.33, "isotope": "17O", "quadrupole_coupling_size_MHz": 4.5, "highest_NQR_line_MHz": 1.32}, "O4": {"Vzz_1e21_V_per_m2": 6.8, "asymmetry": 0.2, "isotope": "17O", "quadrupole_coupling_size_MHz": 4.21, "highest_NQR_line_MHz": 1.25}, "O5": {"Vzz_1e21_V_per_m2": 1.26, "asymmetry": 0.16, "isotope": "17O", "quadrupole_coupling_size_MHz": 0.782, "highest_NQR_line_MHz": 0.234}, "O6": {"Vzz_1e21_V_per_m2": 11.4, "asymmetry": 0.06, "isotope": "17O", "quadrupole_coupling_size_MHz": 7.08, "highest_NQR_line_MHz": 2.12}, "O7": {"Vzz_1e21_V_per_m2": 11.6, "asymmetry": 0.1, "isotope": "17O", "quadrupole_coupling_size_MHz": 7.17, "highest_NQR_line_MHz": 2.15}, "O8": {"Vzz_1e21_V_per_m2": 6.88, "asymmetry": 0.13, "isotope": "17O", "quadrupole_coupling_size_MHz": 4.26, "highest_NQR_line_MHz": 1.27}, "O9": {"Vzz_1e21_V_per_m2": 6.67, "asymmetry": 0.12, "isotope": "17O", "quadrupole_coupling_size_MHz": 4.13, "highest_NQR_line_MHz": 1.23}, "O10": {"Vzz_1e21_V_per_m2": 11.3, "asymmetry": 0.04, "isotope": "17O", "quadrupole_coupling_size_MHz": 6.97, "highest_NQR_line_MHz": 2.09}, "O11": {"Vzz_1e21_V_per_m2": 1.16, "asymmetry": 0.3, "isotope": "17O", "quadrupole_coupling_size_MHz": 0.72, "highest_NQR_line_MHz": 0.212}, "O12": {"Vzz_1e21_V_per_m2": 11.4, "asymmetry": 0.1, "isotope": "17O", "quadrupole_coupling_size_MHz": 7.05, "highest_NQR_line_MHz": 2.11}, "O13": {"Vzz_1e21_V_per_m2": 7.02, "asymmetry": 0.14, "isotope": "17O", "quadrupole_coupling_size_MHz": 4.35, "highest_NQR_line_MHz": 1.3}, "O14": {"Vzz_1e21_V_per_m2": 6.91, "asymmetry": 0.18, "isotope": "17O", "quadrupole_coupling_size_MHz": 4.28, "highest_NQR_line_MHz": 1.27}}}, "ground_state": {"method": "r²SCAN+U", "program": "dft", "energy_above_hull_meV_per_atom": 22, "magnetic_order": "ferrimagnetic", "kind_of_order_is_decided_in_this_method": false}, "notes_on_the_results": {"notes": ["By Löwdin's projections, Mn1's d orbitals hold 4.97 electrons, and dxy + dx²−y² − (dxz + dyz)/2 − dz² is +0.01, with z along the axis of Vzz; Mn3's d orbitals hold 4.97 electrons, and dxy + dx²−y² − (dxz + dyz)/2 − dz² is −0.03, with z along the axis of Vzz; Mn4's d orbitals hold 4.97 electrons, and dxy + dx²−y² − (dxz + dyz)/2 − dz² is −0.03, with z along the axis of Vzz. These counts move charge from anions to cations, so they compare only between sites with like neighbours, and to about 0.03 electron. A positive imbalance makes Vzz more positive, but uneven p orbitals, which aren't counted, often outweigh it.", "Where the asymmetry is near 1, Vzz's sign and axis say little.", "The remaining notes are on the crystal's structure and ground state.", "The crystal's relaxation moved far from the starting structure.", "The magnetic order is undecided, since the lowest states are too close to rank with confidence.", "The gap depends on the order: in r²SCAN+U and on the same k-points, another state, with opposed spins and no net moment, has a gap that is 0.24 eV wider."]}, "run_times": {"this_property": ["r²SCAN+U single point with electric field gradients (40 atoms, 96 k-points, spin-polarised): 3.0 min on 16 vCPUs (Intel Xeon).", "r²SCAN+U single point (40 atoms, 96 k-points, spin-polarised): 3.1 min on 16 vCPUs (Intel Xeon).", "Together these used 97 vCPU-minutes."]}}